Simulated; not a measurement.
{"formula": "La3Co2Ge2", "space_group": "Immm", "property": "magnetic ground state among collinear orders", "method": {"name": "r²SCAN", "program": "dft", "known_error": "On metals of V to Ni other than oxides and halides in our tests, it told rightly whether a magnet has a net moment or is an antiferromagnet in 82 of 96, made strong magnets' net moments 14% too large on average, and gave moments to 13 of 22 that have no magnetic order. Its competing phases and elements may have used any of our builds. Put on one zero, their energies agreed within 0.13 meV per atom in nine of ten, but about one magnetic run in fifty ended in another state."}, "notes": ["The moments are spins alone, and a site's is that within a sphere whose radius is about 0.4 of its atom's shortest bond.", "A label such as La1 counts that element's sites, in the structure's order.", "Moments that are too large can reverse the polarisation's sign, as they do in iron.", "r²SCAN puts the magnetic metals Cr, Fe and Co too low in energy beside many of their compounds, so one that has been made can seem unstable, most of all where that element is among its competing phases.", "In our tests r²SCAN made most magnetic metals' net moments too large, a few by over half. A weak moment can be several times too large, and even a large one may not be real."], "caution": "Some of these results are doubtful; see the notes after them.", "structure": {"cell": {"a": 4.316, "b": 4.418, "c": 17.497}, "sites": [["La", "2a", 0, 0, 0], ["La", "4j", 0.5, 0, 0.1779], ["Co", "4i", 0, 0, 0.4357], ["Ge", "4j", 0.5, 0, 0.3675]], "relaxed_in": "r²SCAN", "starting_structure": "a calculated one from the Alexandria database"}, "values": {"magnetic_order": "ferromagnetic", "kind_of_order_is_decided_in_this_method": true, "net_moment_μB_per_formula_unit": 2.18, "magnetisation_T": 0.15, "site_moments_μB": {"La1": -0.15, "La2": -0.09, "Co": 1.51, "Ge": 0.04}, "spin_polarisation_at_fermi_level_percent": -10, "list_of_orders": [{"order": "parallel spins", "energy_meV_per_magnetic_atom": 0}, {"order": "spins opposed in none of the Co–Co pairs at 2.25 Å, none at 4.32 Å, none at 4.42 Å and all at 7.19 Å", "energy_meV_per_magnetic_atom": 8.2}, {"order": "spins opposed in none of the Co–Co pairs at 2.25 Å, none at 4.32 Å, half at 4.42 Å and 1/4 at 7.19 Å", "energy_meV_per_magnetic_atom": 11.2}, {"order": "spins opposed in none of the Co–Co pairs at 2.25 Å, none at 4.32 Å, all at 4.42 Å and half at 7.19 Å", "energy_meV_per_magnetic_atom": 24}, {"order": "spins opposed in all of the Co–Co pairs at 2.25 Å, none at 4.32 Å, all at 4.42 Å and half at 7.19 Å (1.1 μB on Co)", "energy_meV_per_magnetic_atom": 149}]}, "ground_state": {"method": "r²SCAN", "program": "dft", "energy_above_hull_meV_per_atom": 131}, "notes_on_the_results": {"notes": ["By their coarse meshes of k-points, the list's energies can be several meV off.", "The polarisation is averaged over about 0.1 eV, and is negative since it favours the minority spin.", "This is the lowest state found from 12 collinear starts. The list's distances and energies, per Co, are from rougher runs with fewer k-points, on the structure relaxed from parallel spins. With the two compared states relaxed and with the full k-points, the best other state lies 9.3 meV per Co higher. The list leaves out further states, from +51 up."]}}